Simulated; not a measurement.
{"formula": "Dy2Si2O7", "space_group": "P-1", "property": "effective masses", "method": {"name": "r²SCAN without spin–orbit coupling or phonons, as the bare bands' conductivity masses, averaged over each edge's carriers at 300 K", "program": "Our DFT code and BoltzTraP2 26.3.1"}, "notes": ["A carrier's mass is the harmonic mean over directions.", "The distance to the next band is the least at one k-point, among the states within 0.1 eV of the edge.", "A density-of-states mass gives the effective density of states at 300 K, and can lie under the conductivity mass where a band isn't parabolic.", "Real 4f levels, which are left out, can lie within the gap, and then take the place of a band edge.", "Values are capped at 50 mₑ. A heavier mass is only rough, and the interpolation's noise can make it far too light.", "Coordinates of k are in the reciprocal axes of the conventional cell.", "The remaining notes are on the crystal's structure and ground state.", "Dy is calculated as trivalent, with its 4f electrons held in the core, so their moment and levels are left out. Its PAW file is pslibrary's, regenerated with an added f projector that was set by agreement with VASP.", "The gap in r²SCAN is usually too narrow, but the 4f levels that are left out, above all Pr's and Tb's, can really lie inside a wide gap, and make the real one narrower still."], "caution": "Some of these results are doubtful; see the notes after them.", "structure": {"cell": {"a": 6.6, "b": 6.626, "c": 12.009, "alpha": 94.34, "beta": 89.02, "gamma": 88.16}, "sites": [["Dy", "2i", 0.0503, 0.1735, 0.3846], ["Dy", "2i", 0.1167, 0.4097, 0.1415], ["Dy", "2i", 0.325, 0.6731, 0.3908], ["Dy", "2i", 0.3706, 0.2808, 0.8672], ["Si", "2i", 0.1434, 0.8742, 0.1191], ["Si", "2i", 0.1557, 0.3505, 0.6157], ["Si", "2i", 0.3773, 0.7746, 0.9048], ["Si", "2i", 0.4886, 0.8341, 0.6747], ["O", "2i", -0.0012, 0.8347, 0.4181], ["O", "2i", 0.0018, 0.5123, 0.6856], ["O", "2i", 0.0379, 0.2715, 0.9254], ["O", "2i", 0.0731, 0.0831, 0.1878], ["O", "2i", 0.2271, 0.5952, 0.8762], ["O", "2i", 0.2303, 0.4153, 0.4954], ["O", "2i", 0.2868, 0.7188, 0.1869], ["O", "2i", 0.2872, 0.9259, 0.0105], ["O", "2i", 0.3007, 0.7922, 0.5937], ["O", "2i", 0.3501, 0.2896, 0.6857], ["O", "2i", 0.3548, 0.0115, 0.3744], ["O", "2i", 0.3798, 0.3614, 0.2883], ["O", "2i", 0.4012, 0.9314, 0.8049], ["O", "2i", 0.4148, 0.3284, 0.0536]], "relaxed_in": "r²SCAN", "starting_structure": "a measured one from the Crystallography Open Database"}, "values": {"electron_mass_mₑ": 0.57, "electron_masses_by_direction_mₑ": {"normal to the ab plane": 0.53, "at 15° from a": 0.57, "at 16° from the normal to the ac plane": 0.6}, "electron_density_of_states_mass_mₑ": 0.55, "effective_density_of_conduction_states_at_300_K_per_cm3": 1e+19, "conduction_bottom_at": "Γ", "distance_to_the_next_conduction_band_eV": 0.39, "hole_mass_mₑ": 16, "hole_masses_by_direction_mₑ": {"at 14° from the normal to the ac plane": 7.9, "at 13° from a": 15, "normal to the ab plane": "over 50"}, "hole_density_of_states_mass_mₑ": 8.5, "effective_density_of_valence_states_at_300_K_per_cm3": 6.2e+20, "valence_top_at": "zone-boundary point k = (0, 0.5, −0.5)", "distance_to_the_next_valence_band_eV": 0.06}, "ground_state": {"method": "r²SCAN", "program": "our DFT code", "energy_above_hull_meV_per_atom": 0, "magnetic_order_without_4f_moments": "none"}, "notes_on_the_results": {"notes": ["Holes, whose edge lies at the zone-boundary point k = (0, 0.5, −0.5): 7.93 mₑ at 14° from the normal to the ac plane, 15.2 at 13° from a and 850 normal to the ab plane, with a harmonic mean of 15.5. Their density-of-states mass, with all bands and valleys, is 8.46 mₑ. At the edge's own wavevector, the next band lies 0.32 eV lower. Among the states within 0.1 eV of the edge, that vertical distance falls to about 0.06 eV."], "on_the_method": {"known_error": "We have no test on bands as narrow as its holes', whose masses depend strongly on the functional, and whose real carriers often hop as small polarons."}}, "run_times": {"this_property": ["Our DFT code, r²SCAN single point with band energies, 5 runs (44 atoms, 18 k-points): from 22 s (bands at 61 k-points) to 2.5 min (bands at 320 k-points) on 16 vCPUs (AMD EPYC), summing to 6.8 min.", "BoltzTraP2, band interpolation and Boltzmann transport (44 atoms, 6 bands, 577 irreducible k-points): 8 s on 4 vCPUs (AMD EPYC).", "Together these used 1.8 vCPU-hours."]}}